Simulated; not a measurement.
{"formula": "CoBr2·2H2O", "space_group": "C2/m", "property": "lattice thermal conductivity", "of": {"temperature_K": 600}, "method": {"name": "the phonons' Boltzmann equation by relaxation times, with three-phonon and isotope scattering but none by spins, and wave-like tunnelling between branches, on forces from r²SCAN+U+rVV10", "program": "The DFT code and phono3py 4.13, with our own scripts for the force constants", "known_error": "In our tests near 300 K, some in PBEsol, crystals that were too anharmonic for this method or had imaginary modes came out at 0.3 to 4 times the measured value."}, "notes": ["The crystal is taken as perfectly ordered, and any mixing of its elements on one kind of site, as in a solid solution, would usually lower the conductivity, and greatly if their masses differ widely.", "The forces are those of the antiferromagnetic state that was calculated, at 0 K. Heat that the spins carry is left out, and so is their scattering of phonons. That scattering would lower the lattice's part, above all where the spins are disordered. In our test at 300 K, MnF₂, MnO and MnTe, and NiO and Fe₂O₃ with a U, came out at 0.7 to 1.4 times their measured conductivities, but Cr₂O₃ at 3.4 times.", "Hydrogen's zero-point motion is large, and its effect on the force constants is left out.", "Wavevectors q are in the reciprocal axes of the conventional cell.", "The remaining notes are on the crystal's structure and ground state.", "In our tests on oxides, the gap in r²SCAN with a U missed measured ones by 0.5 eV on average, and was about as often too wide as too narrow.", "r²SCAN+U+rVV10 can choose the wrong magnetic order, or give one to a crystal that really has none."], "caution": "Some of these results are doubtful; see the notes after them.", "values": {"conductivity_W_per_m_K": null}, "structure": {"cell": {"a": 7.631, "b": 8.68, "c": 3.707, "beta": 97.96}, "sites": [["Co", "2a", 0, 0, 0], ["O", "4g", 0, 0.2327, 0], ["H", "8j", 0.0865, 0.2986, 0.1436], ["Br", "4i", 0.245, 0, 0.5651]], "relaxed_in": "r²SCAN+U+rVV10 (U = 2.3 eV on Co)", "starting_structure": "a calculated one from the Materials Project"}, "ground_state": {"method": "r²SCAN+U+rVV10", "program": "dft", "energy_above_hull_meV_per_atom": 2, "magnetic_order": "antiferromagnetic"}, "notes_on_the_results": {"notes": ["Those differ slightly, which adds to the error of any difference between the runs, and can by itself fail a check.", "The conductivity isn't settled, since the fitted force constants give imaginary phonons, among them a long sound wave of 12i cm⁻¹ at q = (0, 1/6, 0) (in the Brillouin zone of C2/m), with 64% of its kinetic energy on Br, 18% on O and 16% on Co, so the crystal may be unstable at 0 K in this method, though the error from the fit or the k-points can be as large in a soft mode.", "With the imaginary modes simply left out, phono3py gives 0.93 W/(m K) at 600 K, as a mean over directions, with principal values from 0.78 to 1.2. That is by relaxation times and tunnelling, and without four-phonon scattering. It may be far off, and counts as no value. In our test in DFT, five real crystals with modes of up to 110i cm⁻¹ came out at 0.3 to 1.9 times their measured conductivities.", "In its harmonic spectrum, by frozen waves, a mode at Γ or on the zone's boundary is too soft, beside the calculation's noise, to be sure of its frequency or that it's real."]}, "run_times": {"this_property": ["Drawing of randomly displaced supercells: 2 s on 4 vCPUs (AMD EPYC).", "r²SCAN+U+rVV10 single point, 81 runs (spin-polarised): from 26 s (72 atoms, 4 k-points) to 2.5 min (90 atoms, 4 k-points) on 16 vCPUs (AMD EPYC), summing to 78 min.", "r²SCAN+U+rVV10 single point (90 atoms, 4 k-points, spin-polarised): 14 min on 16 vCPUs (AMD EPYC).", "PBEsol+U single point, 4 runs (18 atoms, spin-polarised): from 6 s (20 k-points, light settings) to 10 s (40 k-points) on 4 vCPUs (AMD EPYC), summing to 34 s.", "PBEsol+U search for the lowest filling of the orbitals, 2 runs (18 atoms, spin-polarised, light settings): 7 s (8 k-points) and 20 s (12 k-points) on 4 vCPUs (AMD EPYC).", "PBEsol+U relaxation, 3 runs (18 atoms, spin-polarised): from 8 s (32 k-points, 2 steps) to 31 s (40 k-points, 15 steps) on 16 vCPUs (AMD EPYC), summing to 54 s.", "PBEsol+U single point with band energies, 2 runs (18 atoms, 160 k-points, spin-polarised): 13 s (bands at 67 k-points) and 13 s (bands at 11 k-points) on 16 vCPUs (AMD EPYC).", "PBEsol+U DFPT permittivity and Born charges with their ground state (18 atoms, 72 k-points, further k-points of its own for the field's response, spin-polarised): 45 s on 16 vCPUs (AMD EPYC).", "phono3py, harmonic phonons, after a fit of force constants to given forces (9 atoms, 1,050 q-points): 35 s on 16 vCPUs (AMD EPYC).", "phono3py, phonon Boltzmann transport by relaxation times with three-phonon scattering, after a fit of force constants to given forces (9 atoms, 1,050 q-points): 4.9 min on 16 vCPUs (AMD EPYC).", "Together these used 27 vCPU-hours."]}}